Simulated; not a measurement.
{"formula": "Sr3SnCl8", "space_group": "I4/mmm", "property": "effective masses", "method": {"name": "r²SCAN+rVV10 without spin–orbit coupling or phonons, as the bare bands' conductivity masses, averaged over each edge's carriers at 300 K", "program": "The DFT code and BoltzTraP2 26.3.1", "known_error": "In our tests against HSE06 with spin–orbit coupling, r²SCAN's mean masses were 8% off for the electrons of 12 semiconductors and 13% off for the holes of nine, which were mostly too light."}, "notes": ["A carrier's mass is the harmonic mean over directions.", "The distance to the next band is the least at one k-point, among the states within 0.1 eV of the edge.", "Spin–orbit coupling on its heavy atoms can change the masses markedly.", "Coordinates of k are in the reciprocal axes of the conventional cell.", "The remaining notes are on the crystal's structure and ground state.", "The gap of a halide in r²SCAN+rVV10 is typically 25 to 35% too narrow, by our tests.", "With spin–orbit coupling a gap in r²SCAN+rVV10 is usually too narrow, so it needn't be nearer the real one than the gap without."], "structure": {"cell": {"a": 6.927, "c": 13.853}, "sites": [["Sr", "2a", 0, 0, 0], ["Sr", "4d", 0, 0.5, 0.25], ["Sn", "2b", 0, 0, 0.5], ["Cl", "16m", 0.2487, 0.2487, 0.3756]], "relaxed_in": "r²SCAN+rVV10", "starting_structure": "a calculated one, made by putting other elements into a structure from the Materials Project or the Crystallography Open Database and relaxing it with the learned potential PET-OMat"}, "values": {"electron_mass_mₑ": 1.1, "electron_masses_by_direction_mₑ": {"in the ab plane": 0.75, "along c": 12}, "electron_density_of_states_mass_mₑ": 3.4, "effective_density_of_conduction_states_at_300_K_per_cm3": 1.6e+20, "conduction_bottom_at": "near k = (0, 0, 0.57)", "distance_to_the_next_conduction_band_eV": 0.25, "hole_mass_mₑ": 1.6, "hole_masses_by_direction_mₑ": {"in the ab plane": 1.1, "along c": 17}, "hole_density_of_states_mass_mₑ": 2.8, "effective_density_of_valence_states_at_300_K_per_cm3": 1.2e+20, "valence_top_at": "zone-boundary point k = (0.5, 0.5, 0.5)", "distance_to_the_next_valence_band_eV": 0.89}, "ground_state": {"method": "r²SCAN+rVV10", "program": "dft", "energy_above_hull_meV_per_atom": 25, "magnetic_order": "none"}, "run_times": {"this_property": ["r²SCAN+rVV10 single point with band energies, 3 runs (12 atoms, 32 k-points): from 5 s (bands at 1 k-point) to 9 s (bands at 12 k-points) on 4 vCPUs, summing to 21 s.", "r²SCAN+rVV10 single point with band energies, 4 runs (12 atoms, 32 k-points): from 7 s (bands at 136 k-points) to 16 s (bands at 320 k-points) on 16 vCPUs, summing to 47 s.", "BoltzTraP2, band interpolation and Boltzmann transport (12 atoms, 4 bands, 371 irreducible k-points): 8 s on 4 vCPUs (AMD EPYC).", "Together these used 14 vCPU-minutes."]}}